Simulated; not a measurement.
{"formula": "Sr3CaRhO6", "space_group": "R-3c", "property": "shifts of the vibrations at Γ with pressure", "method": {"name": "harmonic modes at Γ, from force constants by displacements in r²SCAN, in cells with 1% less and more volume, with the shape and atoms relaxed, in the same magnetic order", "program": "The DFT code, with our own scripts for the modes and their slopes", "known_error": "We haven't tested a magnet's slopes against measurement, but in 14 insulators without moments, half of 62 measured slopes, all under 10 cm⁻¹ per GPa, were met within 0.4."}, "notes": ["A Grüneisen parameter is −d ln ν/d ln V, and a slope is that times the frequency over the bulk modulus, both at zero pressure and 0 K.", "In our tests, two codes' Grüneisen parameters differed by up to 0.15 for lines above 170 cm⁻¹, and mostly by up to 0.4 for those from 90 to 150, and none under 90 was compared. For a line near 90 cm⁻¹ that pressure softens fast, they were −5.9 and −4.4.", "Polar modes are taken at their transverse frequencies.", "The magnetic order lowers the symmetry, and so splits some lines. Their means are given.", "The remaining notes are on the crystal's structure and ground state.", "r²SCAN can choose the wrong magnetic order, or give one to a crystal that really has none."], "caution": "The crystal's structure or ground state is in some doubt; see the notes after the results.", "structure": {"cell": {"a": 9.716, "c": 11.435}, "sites": [["Sr", "18e", 0.3653, 0, 0.25], ["Ca", "6a", 0, 0, 0.25], ["Rh", "6b", 0, 0, 0], ["O", "36f", 0.0238, 0.1794, 0.395]], "relaxed_in": "r²SCAN", "starting_structure": "a calculated one from the Materials Cloud three-dimensional crystals database, as copied in the data set Massive Atomic Diversity"}, "values": {"highest_mode_slope_cm-1_per_GPa": 4.9, "highest_mode_gruneisen_parameter": 0.94, "least_gruneisen_parameter_of_modes_from_50_cm-1": 0.65, "modes": [{"frequency_cm-1": 117, "symmetry": "A1g", "allowed_in": "Raman", "gruneisen_parameter": 2.5, "slope_cm-1_per_GPa": 2.6, "kinetic_energy_and_motion": "Sr 100%"}, {"frequency_cm-1": 118, "symmetry": "Eg", "allowed_in": "Raman", "gruneisen_parameter": 2.4, "slope_cm-1_per_GPa": 2.6, "kinetic_energy_and_motion": "Sr 80%"}, {"frequency_cm-1": 119, "symmetry": "Eu", "allowed_in": "infrared", "gruneisen_parameter": 2.1, "slope_cm-1_per_GPa": 2.3, "kinetic_energy_and_motion": "Sr 95%"}, {"frequency_cm-1": 119, "symmetry": "A2g", "allowed_in": "neither Raman nor infrared", "gruneisen_parameter": 1.9, "slope_cm-1_per_GPa": 2.1, "kinetic_energy_and_motion": "Sr 97%"}, {"frequency_cm-1": 125, "symmetry": "A2u", "allowed_in": "infrared", "gruneisen_parameter": 2.1, "slope_cm-1_per_GPa": 2.3, "kinetic_energy_and_motion": "Sr 91%"}, {"frequency_cm-1": 127, "symmetry": "Eg", "allowed_in": "Raman", "gruneisen_parameter": 0.8, "slope_cm-1_per_GPa": 0.9, "kinetic_energy_and_motion": "Sr 77%"}, {"frequency_cm-1": 144, "symmetry": "Eu", "allowed_in": "infrared", "gruneisen_parameter": 1.2, "slope_cm-1_per_GPa": 1.5, "kinetic_energy_and_motion": "Sr 48%, Rh 37%"}, {"frequency_cm-1": 150, "symmetry": "A2u", "allowed_in": "infrared", "gruneisen_parameter": 2.8, "slope_cm-1_per_GPa": 3.7, "kinetic_energy_and_motion": "Sr 53%, Rh 25%"}, {"frequency_cm-1": 158, "symmetry": "A1u", "allowed_in": "neither Raman nor infrared", "gruneisen_parameter": 1.7, "slope_cm-1_per_GPa": 2.4, "kinetic_energy_and_motion": "Sr 91%"}, {"frequency_cm-1": 160, "symmetry": "Eg", "allowed_in": "Raman", "gruneisen_parameter": 2.4, "slope_cm-1_per_GPa": 3.4, "kinetic_energy_and_motion": "Sr 90%"}, {"frequency_cm-1": 163, "symmetry": "A2g", "allowed_in": "neither Raman nor infrared", "gruneisen_parameter": 1.5, "slope_cm-1_per_GPa": 2.2, "kinetic_energy_and_motion": "Sr 92%"}, {"frequency_cm-1": 171, "symmetry": "Eu", "allowed_in": "infrared", "gruneisen_parameter": 2.23, "slope_cm-1_per_GPa": 3.4, "kinetic_energy_and_motion": "Rh 46%, Sr 28%, O 25%; shifts RhO₆ groups"}, {"frequency_cm-1": 190, "symmetry": "Eu", "allowed_in": "infrared", "gruneisen_parameter": 2.64, "slope_cm-1_per_GPa": 4.5, "kinetic_energy_and_motion": "Sr 62%, O 19%"}, {"frequency_cm-1": 198, "symmetry": "A2g", "allowed_in": "neither Raman nor infrared", "gruneisen_parameter": 2.73, "slope_cm-1_per_GPa": 4.8, "kinetic_energy_and_motion": "O 99%; turns RhO₆ groups"}, {"frequency_cm-1": 205, "symmetry": "A1u", "allowed_in": "neither Raman nor infrared", "gruneisen_parameter": 1.43, "slope_cm-1_per_GPa": 2.6, "kinetic_energy_and_motion": "Rh 65%, O 26%; shifts RhO₆ groups"}, {"frequency_cm-1": 212, "symmetry": "Eg", "allowed_in": "Raman", "gruneisen_parameter": 1.45, "slope_cm-1_per_GPa": 2.7, "kinetic_energy_and_motion": "Sr 50%, O 25%, Ca 25%"}, {"frequency_cm-1": 222, "symmetry": "A1g", "allowed_in": "Raman", "gruneisen_parameter": 2.61, "slope_cm-1_per_GPa": 5.2, "kinetic_energy_and_motion": "O 100%; turns RhO₆ groups"}, {"frequency_cm-1": 234, "symmetry": "Eu", "allowed_in": "infrared", "gruneisen_parameter": 0.65, "slope_cm-1_per_GPa": 1.4, "kinetic_energy_and_motion": "Ca 75%"}, {"frequency_cm-1": 259, "symmetry": "A2u", "allowed_in": "infrared", "gruneisen_parameter": 1.67, "slope_cm-1_per_GPa": 3.9, "kinetic_energy_and_motion": "O 97%; bends RhO₆ groups"}, {"frequency_cm-1": 264, "symmetry": "Eg", "allowed_in": "Raman", "gruneisen_parameter": 1.82, "slope_cm-1_per_GPa": 4.3, "kinetic_energy_and_motion": "O 96%; turns RhO₆ groups"}, {"frequency_cm-1": 269, "symmetry": "A2g", "allowed_in": "neither Raman nor infrared", "gruneisen_parameter": 0.85, "slope_cm-1_per_GPa": 2.0, "kinetic_energy_and_motion": "Ca 65%, O 26%"}, {"frequency_cm-1": 297, "symmetry": "A1u", "allowed_in": "neither Raman nor infrared", "gruneisen_parameter": 1.32, "slope_cm-1_per_GPa": 3.5, "kinetic_energy_and_motion": "O 98%; bends RhO₆ groups"}, {"frequency_cm-1": 310, "symmetry": "A2u", "allowed_in": "infrared", "gruneisen_parameter": 1.28, "slope_cm-1_per_GPa": 3.5, "kinetic_energy_and_motion": "Ca 65%, O 22%"}, {"frequency_cm-1": 311, "symmetry": "Eg", "allowed_in": "Raman", "gruneisen_parameter": 1.42, "slope_cm-1_per_GPa": 4.0, "kinetic_energy_and_motion": "O 66%, Ca 33%"}, {"frequency_cm-1": 330, "symmetry": "Eu", "allowed_in": "infrared", "gruneisen_parameter": 0.82, "slope_cm-1_per_GPa": 2.4, "kinetic_energy_and_motion": "O 80%, Rh 19%; bends RhO₆ groups"}, {"frequency_cm-1": 347, "symmetry": "Eu", "allowed_in": "infrared", "gruneisen_parameter": 1.11, "slope_cm-1_per_GPa": 3.4, "kinetic_energy_and_motion": "O 89%; bends RhO₆ groups"}, {"frequency_cm-1": 357, "symmetry": "Eg", "allowed_in": "Raman", "gruneisen_parameter": 1.29, "slope_cm-1_per_GPa": 4.1, "kinetic_energy_and_motion": "O 96%; bends RhO₆ groups"}, {"frequency_cm-1": 371, "symmetry": "Eu", "allowed_in": "infrared", "gruneisen_parameter": 1.42, "slope_cm-1_per_GPa": 4.7, "kinetic_energy_and_motion": "O 99%; bends RhO₆ groups"}, {"frequency_cm-1": 384, "symmetry": "Eg", "allowed_in": "Raman", "gruneisen_parameter": 1.1, "slope_cm-1_per_GPa": 3.8, "kinetic_energy_and_motion": "O 98%; bends RhO₆ groups"}, {"frequency_cm-1": 402, "symmetry": "A2g", "allowed_in": "neither Raman nor infrared", "gruneisen_parameter": 1.31, "slope_cm-1_per_GPa": 4.7, "kinetic_energy_and_motion": "O 72%, Ca 27%; bends RhO₆ groups"}, {"frequency_cm-1": 405, "symmetry": "A2u", "allowed_in": "infrared", "gruneisen_parameter": 1.16, "slope_cm-1_per_GPa": 4.2, "kinetic_energy_and_motion": "O 76%, Rh 19%; bends RhO₆ groups"}, {"frequency_cm-1": 413, "symmetry": "Eu", "allowed_in": "infrared", "gruneisen_parameter": 1.21, "slope_cm-1_per_GPa": 4.5, "kinetic_energy_and_motion": "O 92%; bends RhO₆ groups"}, {"frequency_cm-1": 446, "symmetry": "A1g", "allowed_in": "Raman", "gruneisen_parameter": 0.99, "slope_cm-1_per_GPa": 4.0, "kinetic_energy_and_motion": "O 100%; bends RhO₆ groups"}, {"frequency_cm-1": 465, "symmetry": "Eu", "allowed_in": "infrared", "gruneisen_parameter": 1.32, "slope_cm-1_per_GPa": 5.5, "kinetic_energy_and_motion": "O 74%, Rh 23%; stretches Rh–O antisymmetrically"}, {"frequency_cm-1": 466, "symmetry": "A2u", "allowed_in": "infrared", "gruneisen_parameter": 1.45, "slope_cm-1_per_GPa": 6.0, "kinetic_energy_and_motion": "O 72%, Rh 19%; stretches Rh–O antisymmetrically"}, {"frequency_cm-1": 478, "symmetry": "A1u", "allowed_in": "neither Raman nor infrared", "gruneisen_parameter": 0.89, "slope_cm-1_per_GPa": 3.8, "kinetic_energy_and_motion": "O 83%, Rh 16%; bends RhO₆ groups"}, {"frequency_cm-1": 490, "symmetry": "Eg", "allowed_in": "Raman", "gruneisen_parameter": 1.14, "slope_cm-1_per_GPa": 5.0, "kinetic_energy_and_motion": "O 100%; stretches Rh–O antisymmetrically"}, {"frequency_cm-1": 506, "symmetry": "A1u", "allowed_in": "neither Raman nor infrared", "gruneisen_parameter": 1.26, "slope_cm-1_per_GPa": 5.7, "kinetic_energy_and_motion": "O 91%; stretches Rh–O antisymmetrically"}, {"frequency_cm-1": 520, "symmetry": "Eu", "allowed_in": "infrared", "gruneisen_parameter": 1.17, "slope_cm-1_per_GPa": 5.5, "kinetic_energy_and_motion": "O 83%, Rh 16%; stretches Rh–O antisymmetrically"}, {"frequency_cm-1": 521, "symmetry": "A2g", "allowed_in": "neither Raman nor infrared", "gruneisen_parameter": 0.77, "slope_cm-1_per_GPa": 3.6, "kinetic_energy_and_motion": "O 99%; stretches Rh–O symmetrically"}, {"frequency_cm-1": 527, "symmetry": "Eg", "allowed_in": "Raman", "gruneisen_parameter": 1.05, "slope_cm-1_per_GPa": 5.0, "kinetic_energy_and_motion": "O 98%; stretches Rh–O antisymmetrically"}, {"frequency_cm-1": 587, "symmetry": "A1g", "allowed_in": "Raman", "gruneisen_parameter": 0.94, "slope_cm-1_per_GPa": 4.9, "kinetic_energy_and_motion": "O 100%; stretches Rh–O symmetrically"}], "bulk_modulus_GPa": 112, "percent_change_of_axes_for_1_percent_of_volume": {"a": 0.37, "c": 0.27}}, "ground_state": {"method": "r²SCAN", "program": "dft", "energy_above_hull_meV_per_atom": 0, "magnetic_order": "ferromagnetic"}, "notes_on_the_results": {"notes": ["A separate calculation of its harmonic spectrum, by frozen waves, found no imaginary mode at its own wavevectors.", "The remaining notes are on the crystal's structure and ground state.", "A distortion to a lower symmetry strains the crystal by up to 0.8% and shifts atoms by up to 0.04 Å, which is averaged out in the structure that is given.", "Without a U, the gap in r²SCAN of a compound with moments on an open d shell can be several times too narrow.", "The ground state leaves out spin–orbit coupling, which is strong on Rh, and can change or remove the moments, and with them the order and any gap."]}, "run_times": {"this_property": ["r²SCAN relaxation in a fixed cell, 7 runs (22 atoms, 128 k-points, spin-polarised): from 25 s (1 step) to 71 s (5 steps) on 16 vCPUs (AMD EPYC), summing to 5.3 min.", "r²SCAN finite-difference Γ-point phonons with their ground state, 3 runs (22 atoms, 128 k-points, spin-polarised): 17 to 21 min each on 16 vCPUs (AMD EPYC), summing to 56 min.", "Together these used 16 vCPU-hours."]}}